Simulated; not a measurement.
{"formula": "Hg3HfS2Cl6", "space_group": "P2_1/c", "property": "band gap", "method": {"name": "HSE06, without phonons or spin–orbit coupling, but for the values that name the coupling", "program": "dft", "known_error": "In our tests on crystals other than halides to which it gave 4 to 6 eV, HSE06 missed 14 measured band gaps by 0.4 eV on average, nearly always too narrow, and 28 edges of absorption by as much, either way."}, "notes": ["HSE06's band edges were sought on its k-mesh, at points where the ground state's bands lie at or near their edges, and where its own levels pointed to a narrower gap. So a place that symmetry doesn't fix is usually taken from those bands, and is only rough.", "The change that spin–orbit coupling makes to the gap is from HSE06 made self-consistent with it.", "Coordinates of k are in the reciprocal axes of the conventional cell."], "structure": {"cell": {"a": 6.52, "b": 7.34, "c": 12.931, "beta": 92.33}, "sites": [["Hg", "2a", 0, 0, 0], ["Hg", "4e", 0.0075, 0.1966, 0.2635], ["Hf", "2d", 0.5, 0, 0.5], ["S", "4e", 0.1639, 0.5433, 0.6689], ["Cl", "4e", 0.1758, 0.6425, 0.9402], ["Cl", "4e", 0.3552, 0.0557, 0.669], ["Cl", "4e", 0.3706, 0.2076, 0.9341]], "relaxed_in": "r²SCAN+rVV10", "starting_structure": "a calculated one from the Materials Cloud three-dimensional crystals database, as copied in the data set Massive Atomic Diversity"}, "values": {"band_gap_eV": 4.04, "gap_type": "indirect", "valence_top_at": "near k = (0.1, 0.01, −0.28)", "conduction_bottom_at": "Γ", "least_direct_gap_eV": 4.07, "least_direct_gap_at": "Γ", "band_gap_with_spin_orbit_eV": 4.03, "gap_type_with_spin_orbit": "indirect, but nearly direct", "least_direct_gap_with_spin_orbit_eV": 4.05}, "ground_state": {"method": "r²SCAN+rVV10", "program": "dft", "energy_above_hull_meV_per_atom": 0, "band_gap_eV": 3.24, "band_gap_with_spin_orbit_eV": 3.22, "magnetic_order": "none"}, "notes_on_the_results": {"notes": ["At their nearest, the two edges' k-points lie 0.17 Å⁻¹ apart."]}, "run_times": {"this_property": ["HSE06 single point with band energies, 2 runs (24 atoms): 40 s (8 k-points, bands at 1 k-point) and 69 s (12 k-points, bands at 9 k-points) on 16 vCPUs (AMD EPYC).", "HSE06+SOC single point with band energies (24 atoms, 8 k-points, bands at 1 k-point): 2.5 min on 32 vCPUs (Intel Xeon).", "Together these used 1.8 vCPU-hours."]}}